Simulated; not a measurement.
{"formula": "BiSb3S6", "space_group": "P2_1/m", "property": "surface energy and band edges", "of": {"face": "(1 0 -1)", "termination": "Sb, with S at 0.91 Å and S at 2.10 Å beneath it as cut"}, "method": {"name": "r²SCAN+rVV10 on a slab, with HSE06 for the band edges that are marked so", "program": "dft", "known_error": "In our tests on ten faces, ionisation energies were on average 0.4 eV off in HSE06 and 0.8 in r²SCAN, and up to 1.1 and 1.7 too low (MgO), and seven faces' affinities 0.3 and 0.4 eV off on average, and up to 0.9 and 1.2; the surface energy is untested."}, "notes": ["Layers, chains or molecules can stay where the learned potential left them, with forces under the limit, so the outer atoms' moves are unsure.", "The cut isn't flat, but goes round some atoms.", "The cut breaks only long contacts, 10.6 Sb–S (3.05 to 3.25 Å) per nm², for the two new faces together.", "The slab is bare and stoichiometric. A learned potential (PET-OMat) chose its cut and starting positions, from which r²SCAN+rVV10 relaxed it, with its middle held. A reconstruction may have been missed.", "The remaining notes are on the crystal's structure and ground state.", "Without spin–orbit coupling, a narrow gap in r²SCAN+rVV10 of a compound of Sb, Te, Hg or Tl can be too wide as well as too narrow.", "With spin–orbit coupling a gap in r²SCAN+rVV10 is usually too narrow, so it needn't be nearer the real one than the gap without."], "structure": {"cell": {"a": 11.314, "b": 3.868, "c": 11.591, "beta": 100.21}, "sites": [["Bi", "2e", 0.1803, 0.25, 0.0144], ["Sb", "2e", 0.3419, 0.25, 0.4112], ["Sb", "2e", 0.5783, 0.25, 0.1589], ["Sb", "2e", 0.9665, 0.25, 0.6916], ["S", "2e", 0.1245, 0.25, 0.4525], ["S", "2e", 0.2715, 0.25, 0.7945], ["S", "2e", 0.62, 0.25, 0.4437], ["S", "2e", 0.6159, 0.25, 0.9572], ["S", "2e", 0.7844, 0.25, 0.7751], ["S", "2e", 0.9591, 0.25, 0.1152]], "relaxed_in": "r²SCAN+rVV10", "starting_structure": "a calculated one from the Alexandria database", "slab": {"atoms": 60, "thickness_A": 26.4, "surface_cell": {"a": 3.87, "b": 14.69, "gamma": 90.0}}}, "values": {"surface_energy_J_per_m2": 0.29, "ionisation_energy_eV": 5.04, "electron_affinity_eV": 4.06, "ionisation_energy_hse06_eV": 5.26, "electron_affinity_hse06_eV": 3.87, "gap_at_face_eV": 0.98, "tensile_surface_stress_averaged_over_directions_N_per_m": 0.5, "outer_atoms_move_out_from_slab_middle_A": {"Sb": -0.1}}, "ground_state": {"method": "r²SCAN+rVV10", "program": "dft", "energy_above_hull_meV_per_atom": 22, "magnetic_order": "none"}, "notes_on_the_results": {"notes": ["The values leave out spin–orbit coupling, which takes the crystal's gap from 0.98 to 0.86 eV, and can move both band edges.", "Another cut of this face gives 0.39 J/m²."]}, "run_times": {"this_property": ["The learned potential PET-OMat, first guess at the structure, which DFT may not use (20 atoms): 7 s on 4 vCPUs (AMD EPYC).", "The learned potential PET-OMat, screening and relaxations of candidate slabs, 3 runs (at most 128 atoms): from 45 s (1 face) to 7.8 min (13 faces) on 16 vCPUs (AMD EPYC), summing to 10 min.", "r²SCAN+rVV10 relaxation in a fixed cell, 8 runs (12 k-points, cell with vacuum): from 14 s (20 atoms, 6 steps) to 93 s (60 atoms, 8 steps) on 16 vCPUs (AMD EPYC), summing to 6.1 min.", "r²SCAN+rVV10 single point, 13 runs: from 10 s (20 atoms, 72 k-points) to 91 s (60 atoms, 16 k-points, cell with vacuum) on 16 vCPUs, summing to 6.3 min.", "r²SCAN+rVV10 single point, 2 runs (20 atoms, 10 k-points, cell with vacuum): 17 s each on 4 vCPUs (AMD EPYC).", "r²SCAN+rVV10 single point with band energies, 6 runs: from 8 s (20 atoms, 36 k-points, bands at 1 k-point) to 2.2 min (60 atoms, 16 k-points, bands at 21 k-points, cell with vacuum) on 16 vCPUs, summing to 5.2 min.", "HSE06 single point with band energies (20 atoms, 36 k-points, bands at 4 k-points): 36 s on 32 vCPUs (AMD EPYC).", "HSE06 single point, 4 runs (10 k-points, cell with vacuum): from 3.6 min (20 atoms) to 2.5 h (40 atoms) on 16 vCPUs (AMD EPYC), summing to 3.7 h.", "Together these used 67 vCPU-hours.", "These runs were for 4 cuts of its faces together."]}}